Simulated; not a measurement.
{"formula": "Y2Zr2O7", "space_group": "Fd-3m", "property": "electronic permittivity and Born charges", "method": {"name": "HSE06 perturbation theory, with the ions held, on the structure from r²SCAN", "program": "dft", "known_error": "In our tests of HSE06 on 19 crystals without moments, the electronic permittivity was typically 2% from the measured one, and at worst 35% too low."}, "notes": ["The indices and the reflectance, at normal incidence, hold well below the gap and above the vibrations, and the polarisability is by Clausius and Mossotti's relation.", "Tensors have x along a and y in the plane of a and b, and a Born tensor is that of the atom at its site's listed position, with a row for each direction of the field. An element's sites are numbered in the structure's order.", "The structure's stability wasn't tested in HSE06.", "The remaining notes are on the crystal's structure and ground state.", "The gap in r²SCAN is typically 20 to 30% too narrow, by our tests."], "caution": "The crystal's structure or ground state is in some doubt; see the notes after the results.", "values": {"electronic_permittivity": 4.11, "refractive_index": 2.03, "principal_refractive_indices": [2.026, 2.026, 2.026], "birefringence": 0.0, "reflectance_below_the_gap": 0.115, "electronic_polarisability_Å3_per_formula_unit": 17.5, "electronic_permittivity_tensor": [[4.11, 0, 0], [0, 4.11, 0], [0, 0, 4.11]], "born_charges_e": [{"site": "Y", "mean": 3.89, "tensor": [[3.89, -0.01, -0.01], [-0.01, 3.89, -0.01], [-0.01, -0.01, 3.89]]}, {"site": "Zr", "mean": 5.46, "tensor": [[5.46, -0.37, -0.37], [-0.37, 5.46, -0.37], [-0.37, -0.37, 5.46]]}, {"site": "O1", "mean": -2.58}, {"site": "O2", "mean": -2.69, "tensor": [[-2.4, 0, 0], [0, -2.83, -0.96], [0, -0.96, -2.83]]}]}, "structure": {"origin_choice": 2, "cell": {"a": 10.493}, "sites": [["Y", "16c", 0, 0, 0], ["Zr", "16d", 0.5, 0.5, 0.5], ["O", "8a", 0.125, 0.125, 0.125], ["O", "48f", 0.4099, 0.125, 0.125]], "relaxed_in": "r²SCAN", "starting_structure": "a calculated one from the Materials Project"}, "ground_state": {"method": "r²SCAN", "program": "dft", "energy_above_hull_meV_per_atom": 55, "magnetic_order": "none"}, "notes_on_the_results": {"notes": ["The remaining notes are on the crystal's structure and ground state.", "Learned potentials relaxed some other structures of this formula and put them higher, and DFT didn't calculate them, so one may still be lower."]}, "run_times": {"this_property": ["HSE06 single point (22 atoms, 2×2×2 k-mesh): 9 s on 16 vCPUs (AMD EPYC).", "HSE06 DFPT permittivity and Born charges with their ground state (22 atoms, 2×2×2 k-mesh, 4×4×4 k-mesh for the field's response in a reduced basis, 2×2×2 k-mesh for the exact exchange in that response): 13 min on 16 vCPUs (AMD EPYC).", "Together these used 3.5 vCPU-hours."]}}